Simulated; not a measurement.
{"formula": "HfO2", "space_group": "P2_1/c", "property": "relaxed structure and ground state", "method": {"name": "SCAN", "program": "VASP 6.6.1", "in_general": "The crystal is relaxed with density functional theory in VASP, a plane-wave PAW code, using SCAN, a meta-GGA functional, with spin. DFT starts from a learned potential's guess (PET-MAD or PET-OMat) where that lies near the starting structure, and from the starting structure too where the guess goes far. A few collinear magnetic orders are tried wherever a moment survives, and the relaxation keeps the starting symmetry unless such an order lowers it. All this is at 0 K, for perfectly ordered crystals, without zero-point energy, spin–orbit coupling, a Hubbard U or long-range dispersion forces. VASP gives the energies, forces and stresses, and our own optimiser moves the atoms and the cell, with the stress corrected for the finite cutoff."}, "structure": {"cell": {"a": 5.096, "b": 5.16, "c": 5.271, "beta": 99.61}, "sites": [["Hf", "4e", 0.2233, 0.0421, 0.2922], ["O", "4e", 0.0521, 0.7426, 0.5201], ["O", "4e", 0.4305, 0.1665, 0.6558]], "relaxed_in": "SCAN", "starting_structure": "a measured one from the Crystallography Open Database", "before_relaxation": {"space_group": "P2_1/c", "cell": {"a": 5.118, "b": 5.186, "c": 5.284, "beta": 99.35}, "sites": [["Hf", "4e", 0.2245, 0.0397, 0.292], ["O", "4e", 0.0513, 0.7419, 0.5199], ["O", "4e", 0.4258, 0.1684, 0.6533]]}}, "values": {"volume_Å3_per_atom": 11.39, "density_g_per_cm3": 10.23, "formation_energy_eV_per_atom": -3.777, "band_gap_eV": 4.44, "least_direct_gap_eV": 4.51, "magnetic_order": "none"}, "measured": ["Measured at an unlisted temperature: a = 5.118 Å, b = 5.186 Å, c = 5.284 Å and β = 99.35° (Journal of Solid State Chemistry 179, 512, 2006; COD 1528988). The relaxed volume is 1.2% smaller. In the measured cell, the relaxed fractional coordinates put every atom within 0.03 Å of its measured place."], "notes_on_the_results": {"notes": ["Relaxed HfO₂: space group P2_1/c, 12 atoms in the primitive cell, 11.39 Å³ per atom, 10.23 g/cm³", "Neighbours: Hf has 7 O at 2.04 to 2.23 Å. O1 has 4 Hf at 2.14 to 2.23 Å. O2 has 3 Hf (1 at 2.04, 1 at 2.05 and 1 at 2.13 Å). The shortest Hf–Hf distance is 3.30 Å.", "Formation energy: −3.777 eV per atom, from hcp Hf (space group P6_3/mmc) and O₂ molecules.", "Magnetism: no moments survive from a start with parallel spins.", "Band gap (SCAN): 4.44 eV, indirect, from Γ to the zone-boundary point k = (0.5, 0, 0). The least direct gap is 4.51 eV, at a point near k = (0.47, 0, 0.09). Here k is in the reciprocal axes of the conventional cell."]}, "run_times": {"this_calculation": ["VASP, SCAN single point, 2 runs (12 atoms): 2.7 min (36 k-points, spin-polarised, light settings) and 4.9 min (150 k-points) on 4 vCPUs (Intel Xeon).", "The learned potential PET-OMat, finite-difference Hessian to precondition DFT's relaxation (12 atoms): 10 s on 4 vCPUs (AMD EPYC).", "VASP, SCAN relaxation (12 atoms, 36 k-points, 5 steps): 9.2 min on 4 vCPUs (Intel Xeon).", "VASP, SCAN single point with band energies (12 atoms, 72 k-points, bands at 180 k-points): 4.2 min on 16 vCPUs (AMD EPYC).", "Together these used 2.3 vCPU-hours."]}}